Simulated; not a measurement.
{"formula": "Pd4Zn2GaSn", "space_group": "P4/mmm", "property": "plasma frequency and Fermi velocity", "method": {"name": "r²SCAN", "program": "The DFT code and BoltzTraP2 26.3.1", "known_error": "In our tests on 28 metals, its plasma frequencies missed the measured ones by 13% in the median and were mostly too high, most of all in the magnets Fe and FeSn, at 1.7 and 2.6 times the measured."}, "notes": ["BoltzTraP2 interpolated the bands from 2662 irreducible k-points. The sums over the Fermi surface are at 300 K, without spin–orbit coupling. The plasma frequency is Drude's, unscreened. All electrons are taken to have one mean free path λ, which isn't calculated. Correlations that make electrons heavier are left out."], "structure": {"cell": {"a": 4.286, "c": 6.559}, "sites": [["Pd", "4i", 0, 0.5, 0.2659], ["Zn", "1a", 0, 0, 0], ["Zn", "1d", 0.5, 0.5, 0.5], ["Ga", "1b", 0, 0, 0.5], ["Sn", "1c", 0.5, 0.5, 0]], "relaxed_in": "r²SCAN", "starting_structure": "a calculated one from the Open Quantum Materials Database"}, "values": {"plasma_frequency_eV": 7.21, "rms_fermi_velocity_1e5_m_per_s": 9.22, "resistivity_times_mean_free_path_1e-16_ohm_m2": 8.99, "lowest_plasma_frequency_eV": 7.13, "highest_plasma_frequency_eV": 7.37, "resistivity_times_mean_free_path_along_best_axis_1e-16_ohm_m2": 8.75, "resistivity_times_mean_free_path_along_worst_axis_1e-16_ohm_m2": 9.53}, "ground_state": {"method": "r²SCAN", "program": "dft", "energy_above_hull_meV_per_atom": 57, "magnetic_order": "none"}, "notes_on_the_results": {"notes": ["The plasma frequency is 7.13 eV in the ab plane and 7.37 along c, with a root mean square of 7.21. On their own k-mesh, these sums have 0.35 states per eV and atom at the Fermi level.", "The resistivity times λ is 8.75 × 10⁻¹⁶ Ω m² in the ab plane and 9.53 along c, with a harmonic mean of 8.99."]}, "run_times": {"this_property": ["r²SCAN single point with band energies, 2 runs (8 atoms, 384 k-points): 16 s (bands at 75 k-points) and 24 s (bands at 168 k-points) on 4 vCPUs (Intel Xeon).", "r²SCAN single point with band energies, 8 runs (8 atoms, 384 k-points): from 10 s to 1.7 min (both of those: bands at 320 k-points) on 16 vCPUs (Intel Xeon), summing to 4.2 min.", "BoltzTraP2, band interpolation and Boltzmann transport, 5 runs (8 atoms): from 12 s (5 bands, 75 irreducible k-points) to 81 s (6 bands, 2,662 irreducible k-points) on 4 vCPUs (AMD EPYC), summing to 2.4 min.", "Together these used 80 vCPU-minutes."]}}